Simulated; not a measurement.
{"formula": "Gd4Au2O9", "space_group": "Pbcn", "property": "orbital make-up of the electronic states", "method": {"name": "r²SCAN, with Löwdin's projections of the states", "program": "our DFT code", "known_error": "In our tests on 61 crystals, our DFT code and VASP agreed within 0.05 eV on a centre and 1 point on a share nine times in ten, but another choice of orbitals often changes a share by 10 to 60% of itself, and typically moves a centre by 0.1 eV, or by 0.3 for an early metal's d and 0.7 for a metal's p."}, "notes": ["Our DFT code projects the states on free atoms' orbitals, made orthogonal by Löwdin's method, and our own script averages over energy, so counts and shares are approximate.", "A shell's centre is the mean energy of the middle 80% of its filled states, over all its element's atoms, and its marks are the means around their 10% and 90% points. Its count includes its share of the bonds, so a formally empty shell has one too.", "What a shell has below the lowest energy that is counted, as in the 2s bands of N, O and F, is left out, so its count can be short.", "r²SCAN puts Gd's filled 4f states about 3 eV too high, and its empty ones too low.", "Energies are from the valence-band top, and states are counted down to −12 eV. A shell may have gaps between its marks, so its centre is a mean and needn't be a level. Weight in a distant band can pull a mark far out, and the centre too.", "The shares of the highest filled and the lowest empty state are means over any states that are degenerate with them. Those within 0.3 eV can differ, since a flatter band nearby can outweigh that state.", "The rest of the states lies in shells that aren't named, such as most elements' outer s, or in no orbital, as between the atoms. Most metals' empty p shells aren't projected on, so their neighbours' counts and shares take in part of that weight.", "The d shell of Gd is wide enough to take in part of the neighbours' states, so its weight in the filled states can be too high.", "These states are calculated without spin–orbit coupling, which would split Au 5d and Gd 4f.", "The remaining notes are on the crystal's structure and ground state.", "The measured crystal that matches it was made under high pressure, and may be only metastable at normal pressure.", "The gap in r²SCAN is typically 20 to 30% too narrow, by our tests.", "r²SCAN can choose the wrong magnetic order, or give one to a crystal that really has none."], "values": {"filled_shells": {"Gd 5d": {"electrons_per_atom": 1.2, "centre_eV": -2.63, "lower_mark_eV": -5.2, "upper_mark_eV": -0.8}, "Gd 4f": {"electrons_per_atom": 7.1, "centre_eV": -2.41, "lower_mark_eV": -2.8, "upper_mark_eV": -1.8}, "Au 5d": {"electrons_per_atom": 8.8, "centre_eV": -3.91, "lower_mark_eV": -5.7, "upper_mark_eV": -0.5}, "O 2p": {"electrons_per_atom": 4.9, "centre_eV": -2.12, "lower_mark_eV": -5.0, "upper_mark_eV": -0.4}}, "shares_within_0.3_eV_of_the_valence_band_top_percent": {"O 2p": 72, "Au 5d": 19, "Gd 4f": 3, "Gd 5d": 3, "the rest": 3}, "shares_within_0.3_eV_of_the_conduction_band_bottom_percent": {"O 2p": 46, "Au 5d": 36, "Gd 5d": 9, "Gd 4f": 2, "the rest": 8}, "shares_of_the_highest_filled_state_percent": {"O 2p": 68, "Au 5d": 24, "Gd 4f": 3, "Gd 5d": 2, "the rest": 3}, "shares_of_the_lowest_empty_state_percent": {"O 2p": 42, "Au 5d": 37, "Gd 5d": 9, "Gd 4f": 1, "the rest": 11}}, "structure": {"cell": {"a": 11.771, "b": 5.966, "c": 11.775}, "sites": [["Gd", "8d", 0.011, 0.2411, 0.0904], ["Gd", "8d", 0.1589, 0.1974, 0.764], ["Au", "8d", 0.2283, 0.4192, 0.5107], ["O", "4c", 0, 0.0228, 0.25], ["O", "8d", 0.0758, 0.3873, 0.5886], ["O", "8d", 0.1143, 0.0631, 0.9458], ["O", "8d", 0.1629, 0.4385, 0.3507], ["O", "8d", 0.1972, 0.1268, 0.1594]], "relaxed_in": "r²SCAN", "starting_structure": "a measured one from the Crystallography Open Database"}, "ground_state": {"method": "r²SCAN", "program": "our DFT code", "energy_above_hull_meV_per_atom": 1, "magnetic_order": "antiferromagnetic"}, "run_times": {"this_property": ["Our DFT code, r²SCAN single point with density of states (60 atoms, 45 k-points, 250-point k-mesh for the density of states, spin-polarised): 34 min on 16 vCPUs (Intel Xeon)."]}}